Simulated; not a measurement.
{"film": "amorphous In₂O₃", "defect": "a doubly ionised oxygen vacancy", "series": "Oxygen vacancies in whole cells of amorphous In–Ga–Zn oxides, from film to film", "method": "Plane-wave PAW DFT in our DFT code, at the one k-point (¼, ¼, ¼) and at the film's own fixed lattice. r²SCAN found the structures, with the middle of a smooth cutoff at 330 eV in the searches and then at 540 eV. HSE06, DD-PBE0 and HISS are single points at those structures, at 510 eV. DD-PBE0 has 1/ε∞ = 0.243 of exact exchange, by the film's calculated ε∞, and HISS is a double range-separated hybrid. An even number of electrons was relaxed without spin, and then tested for a lower magnetic state in r²SCAN, but not in the hybrids. \"HSE06, relaxed\" has each structure converged again in HSE06. The search alone was at the k-point (½, ½, ½). A site is named by the metals about its O in the perfect film. A vacancy's site is the O's place that is left over when all O are matched to those by the least movement. The vacancy was relaxed at every O, and again with each near O halfway into it. Further starts came from a learned potential, which relaxed nine hard shakes at every O, and annealed the 16 lowest sites for 16 ps at up to 900 K. The neutral vacancy was relaxed at every O and about the lowest ionised forms, with metals drawn together, but had no anneal of its own, which may raise the level. A neutral form counts only if it keeps its electrons, though one that gives them to the conduction band may lie lower. A minimum or a hop wasn't kept if its atoms that move over 0.5 Å (16 or more, for a neutral form) form a chain across the cell, and so join their own images. A glass can relax for good when it's disturbed. So at low or limiting minima the defect was undone and the film relaxed, and any gain of over 0.05 eV was added back there, and at each minimum that is nearer to that film than to the first. That test can miss a gain, so a low site may still owe some of its depth to one. It can also find a gain that a form hadn't taken, which puts that form too high. A vacancy's O was put back in its own place and in other holes, 24 of them for the lowest sites. A minimum's chain across the cell was counted from the first film. But once the search had ended, up to two refused minima of charge +2 were tested further, if they lay over 0.05 eV under the lowest and had no chain as counted from a film that had relaxed for good. Each was kept if it stayed that low after more tests for a gain, and also after allowing for its change against plain vacancies in a cell four times as large. A gain that those tests found was also added back at any kept minimum that is nearer to its film than to every earlier one. The table's energies are r²SCAN single points at 540 eV on the search's structures. An O's lowest minimum may also be one that the search for hops came upon, and the low sites were searched hardest. The cell's lowest were relaxed again at 540 eV. A linear fit of ours, of the hybrids' energies to interatomic distances, then picked any further minima of charge +2 that a hybrid might put under the lowest, and up to three of those were converged too. One was passed over if it lay in another relaxed film, or if its own or a neighbour's undoing showed a gain in r²SCAN, or by that fit one of over half its depth in a hybrid. No value is the fit's. A formation energy has the Fermi level at the same method's conduction edge, with the atoms at rest, counts O from ½O₂ and H from ½H₂, and has Kumagai and Oba's correction for a charge's images, as the mean over the cell's converged structures at that charge. The level is the Fermi level at which the lowest forms that were found at the two charges tie, wherever they lie in the cell. It's counted from that edge, so one in the gap is negative. Lengths, charges and harmonic wavenumbers are r²SCAN's. In, Ga and Zn count as bonded to O within 2.65, 2.35 and 2.5 Å, and to H within 2.45, 2.2 and 2.25. A bond to O is broken or made if it passes that by 0.15 Å on both sides.", "film's_making": "The film is modelled by 7 cubic, periodic and stoichiometric cells of 180 atoms, with no surface and no hydrogen of their own. A learned potential cooled each from a melt, at 30 K/ps from 1,900 to 700 K, at no pressure. Most compositions were cooled more slowly, but those like this one then tend to crystallise. 5 more of this film's cells were dropped for beginning to crystallise. r²SCAN relaxed the cells to zero pressure, though a cube keeps a shear stress of about 1 GPa, and aged them: it put a vacancy (neutral, and +2) or a proton at each O, or a hydride beside each metal atom, relaxed, undid that and relaxed again, and kept any form that was over 0.04 eV lower with no O–O or metal–metal bond. A wider search can still find lower ones. A sputtered or ALD film isn't made so, and its structure may differ.", "known_errors": "In six cells of different compositions, r²SCAN's search for the ionised vacancy went on with more starts at every O, about 65% more hops and a longer anneal at 1,000 K, which lowered the lowest site in two, by 0.05 and 0.15 eV (2 and 10% of the long-range barrier). None of those cells was of lowered density. A minimum that is nearer to several relaxed films than to the first takes the greatest of their gains, which may be too much. At the search's own sites every method takes r²SCAN's gain, which the lowest has in about a third of the cells. Some of a site's depth in a hybrid may be a gain of the film's that r²SCAN lacks. The remaining tests were of defects at single sites in such films. Forms in five compositions were relaxed again in cells eight times as large, in r²SCAN at the lower cutoff and with no new search. Some bare vacancies then gave their electrons to the band, and fell by 0.4 to 1.5 eV (30% of r²SCAN's gap or more), so the small cell can hold forms that a film wouldn't. They were all three neutral ones whose filled level lay within 0.3 eV of the conduction edge, three of 13 from there to 0.7, and seven of nine at +1 within 0.6, but none of 13 deeper forms. With electrons kept at the defect, 39 levels moved by 0.05 eV (root mean square; 4% of that gap), and 81 formation energies by 0.06, but 20 others, in which more than five atoms move over 0.5 Å, by 0.18 (15%). At the same structures, 16 r²SCAN levels differed in VASP by 0.04 eV, and 40 formation energies by 0.07 (root mean squares; 3 and 5% of the gap). From each method's conduction edge, 29 levels lay on average 0.57 eV higher in r²SCAN than in the RPA with G₀W₀'s edge, and 0.40 higher in HSE06 (19 and 14% of G₀W₀'s gap). DD-PBE0's and HISS's differed from the RPA's by 2 and 5% of it (root mean squares), though their gaps are 17% wider.", "lab_check": "We found no measured thermodynamic level or formation energy of this defect in an amorphous film, so those and their trends with composition are unchecked. In crystalline ZnO, each method makes the vacancy deep, with no stable +1 charge, as is observed. Its filled level's depth there was 32% (1.0 eV) less than its absorption peak's energy in HSE06, which misses our bar of 0.8 eV, and 9 to 11% less in DD-PBE0 and HISS. With no bar set, 53 neutral vacancies' filled levels in amorphous InGaZnO₄ were compared with the mean optical depths of states in two sorts of transistor, which were put down to vacancies only by comparison with DFT. On average HSE06's were 17 and 31% too shallow, DD-PBE0's 36 and 13% too deep, and HISS's within 15%. HSE06's gap of amorphous InGaZnO₄ is 21% under measured ones, and DD-PBE0's and HISS's are 8 to 9% over.", "cell": {"name": "cell 4", "atoms": "In72 O108", "side_Å": 13.44, "film's_density_g/cm³": 6.77, "defects_per_cm³": "4e+20"}, "table_in_r²SCAN": {"columns": "the O that was taken out and its metals; after a plain relaxation, the O whose place is vacant, the furthest move of an atom in Å and the energy; and the energy of the lowest minimum that was found with the first O's place vacant. Energies are in eV, over the table's lowest.", "rows": ["72 In3 72 1.8 1.74 1.74", "73 In4 79 2.2 1.12 1.61", "74 In4 74 1.1 0.74 0.33", "75 In4 84 2.5 0.34 none", "76 In3 76 0.7 1.05 0.70", "77 In3 77 0.5 1.70 1.70", "78 In4 154 1.9 0.30 1.36", "79 In4 79 0.6 1.12 0.95", "80 In3 80 1.1 2.03 2.03", "81 In4 81 1.0 1.74 1.74", "82 In4 82 1.3 1.42 1.42", "83 In4 83 0.3 2.12 2.12", "84 In4 84 0.4 0.34 0.19", "85 In3 85 0.4 0.57 0.26", "86 In4 173 2.4 0.95 none", "87 In4 87 0.3 2.06 1.39", "88 In3 88 0.8 0.92 0.92", "89 In4 79 1.9 1.24 none", "90 In4 90 0.8 1.48 1.09", "91 In4 91 0.7 2.45 2.33", "92 In4 92 0.8 1.50 1.50", "93 In3 93 1.1 1.63 1.42", "94 In4 146 2.7 0.66 none", "95 In4 79 1.7 1.28 1.69", "96 In3 146 1.9 0.47 0.18", "97 In3 97 0.6 0.63 0.63", "98 In4 98 0.8 1.38 1.22", "99 In3 99 0.9 0.80 0.76", "100 In4 100 1.4 0.41 0.41", "101 In3 101 1.4 0.95 0.95", "102 In4 102 1.2 1.70 1.70", "103 In4 103 1.1 1.97 1.44", "104 In4 104 1.2 1.50 1.40", "105 In4 105 0.9 2.05 1.58", "106 In3 106 1.6 0.79 0.79", "107 In4 107 0.6 1.75 1.75", "108 In4 108 1.4 1.07 1.07", "109 In3 109 0.8 1.29 1.06", "110 In4 100 2.3 0.52 1.57", "111 In4 111 0.5 0.99 0.99", "112 In4 112 0.8 1.26 1.24", "113 In4 113 0.4 2.13 2.13", "114 In3 114 1.0 1.43 1.43", "115 In5 115 0.4 2.11 2.11", "116 In4 116 0.6 2.47 2.47", "117 In3 117 0.7 0.82 0.80", "118 In4 118 0.6 1.42 1.42", "119 In4 119 0.3 1.21 1.21", "120 In4 173 2.5 0.95 1.10", "121 In4 121 0.6 2.44 2.44", "122 In4 122 0.5 2.21 2.21", "123 In3 108 1.6 1.07 0.48", "124 In4 124 1.1 1.26 1.26", "125 In4 125 0.6 1.75 1.08", "126 In4 178 2.6 0.59 none", "127 In4 127 0.4 1.26 1.10", "128 In4 128 0.8 0.92 0.90", "129 In4 129 0.8 1.18 1.18", "130 In4 130 0.7 1.74 1.70", "131 In4 131 1.1 1.10 0.96", "132 In4 132 0.8 2.01 2.01", "133 In3 133 0.5 0.00 0.00", "134 In4 134 0.6 1.46 1.46", "135 In4 135 0.9 1.69 1.69", "136 In4 136 0.5 2.25 2.25", "137 In4 137 1.4 1.90 1.64", "138 In4 138 0.4 1.65 1.62", "139 In4 85 2.6 0.57 none", "140 In3 140 0.8 1.74 1.74", "141 In4 146 1.8 0.66 0.57", "142 In4 142 1.0 1.49 1.49", "143 In3 143 0.6 0.50 0.21", "144 In3 144 1.2 2.37 2.37", "145 In3 145 0.9 1.41 1.41", "146 In4 146 1.3 0.66 0.47", "147 In3 147 0.5 1.57 1.55", "148 In4 148 0.4 1.98 1.98", "149 In4 154 1.9 0.30 none", "150 In3 150 1.1 0.85 0.85", "151 In3 151 0.6 2.01 0.73", "152 In3 152 1.2 1.59 1.48", "153 In3 153 1.3 1.28 0.64", "154 In4 154 1.2 0.30 0.11", "155 In4 155 0.4 1.68 1.68", "156 In3 156 1.1 1.13 1.13", "157 In4 74 1.7 0.74 none", "158 In3 158 0.6 1.01 0.86", "159 In3 159 1.1 1.14 0.89", "160 In4 178 2.3 0.59 0.48", "161 In3 161 0.6 0.79 0.74", "162 In4 84 2.3 0.40 0.22", "163 In4 163 1.2 2.19 2.13", "164 In4 164 0.7 1.21 1.19", "165 In4 146 2.9 0.66 1.82", "166 In4 166 1.3 2.05 1.68", "167 In3 167 0.9 1.11 0.52", "168 In4 168 0.6 1.02 0.96", "169 In4 169 0.6 2.11 2.11", "170 In4 170 0.7 1.42 1.42", "171 In4 171 0.7 0.89 0.63", "172 In4 172 0.6 0.47 0.32", "173 In4 173 0.6 0.95 0.32", "174 In4 174 0.3 2.16 2.15", "175 In4 175 0.3 2.05 1.54", "176 In3 176 1.4 1.13 1.13", "177 In4 177 0.5 1.33 1.33", "178 In4 178 1.4 0.57 0.57", "179 In4 179 0.3 1.49 1.40"], "after_a_plain_relaxation": {"mean_eV": 1.28, "standard_deviation_eV": 0.59, "mean_by_metals_eV": {"In3": "1.17 at 32 sites", "In4": "1.32 at 75 sites"}}}, "cell's_gap_eV": {"r²SCAN": 0.99, "HSE06": 1.93, "DD-PBE0": 2.55, "HISS": 2.83, "HSE06, relaxed": 2.04}, "lowest_at_charge_+2": [{"site": "O 133 (In3)", "its_metals_in_the_perfect_film_(and_how_many_O_each_has)": "In at 2.06 Å (5 O), In at 2.15 Å (6 O), In at 2.17 Å (5 O)", "film's_change": {"furthest_move": "In by 0.45 Å"}, "atoms_within_3.5_Å_xyz": "In -1.20 -1.39 1.26; O -2.41 -0.23 0.12; In 1.32 -1.58 -1.35; O 0.28 -0.10 -2.45; In -1.95 1.61 -0.62; O 0.12 -2.63 0.10; O 2.76 -0.84 0.03; O -1.03 2.00 1.95; O -0.48 2.96 -0.61; O 1.54 0.22 2.90; O 2.31 2.45 0.78; O -0.84 -0.95 3.25", "formation_energy_eV": {"r²SCAN": 1.05, "HSE06": 1.04, "DD-PBE0": 1.6, "HISS": 1.99, "HSE06, relaxed": 1.11}}, {"site": "O 133 (In3)", "its_metals_in_the_perfect_film_(and_how_many_O_each_has)": "In at 2.06 Å (5 O), In at 2.15 Å (6 O), In at 2.17 Å (5 O)", "film's_change": {"furthest_move": "In by 0.45 Å", "bonds_broken": "1 In–O", "bonds_made": "1 In–O"}, "atoms_within_3.5_Å_xyz": "In -1.21 -1.40 1.28; O -2.41 -0.23 0.14; In 1.31 -1.58 -1.33; O 0.27 -0.14 -2.48; In -1.96 1.61 -0.62; O 0.13 -2.64 0.13; O 2.72 -0.85 0.10; O -1.04 2.00 1.94; O -0.46 2.93 -0.64; O 2.30 2.43 0.76; O 1.60 0.26 3.05; O -0.82 -0.92 3.26", "formation_energy_eV": {"r²SCAN": 1.12, "HSE06": 1.13, "DD-PBE0": 1.69, "HISS": 2.1, "HSE06, relaxed": 1.2}}, {"site": "O 154 (In4)", "its_metals_in_the_perfect_film_(and_how_many_O_each_has)": "In at 2.10 Å (6 O), In at 2.12 Å (5 O), In at 2.14 Å (5 O), In at 2.31 Å (7 O)", "film's_change": {"furthest_move": "In by 0.97 Å", "move_over_0.5_Å": "3 In and 3 O", "bonds_broken": "6 In–O", "bonds_made": "5 In–O"}, "atoms_within_3.5_Å_xyz": "O 1.50 -1.61 0.01; In -0.13 -1.86 1.21; In 2.17 0.21 -0.67; O 1.59 1.45 0.84; O -2.04 -1.38 0.27; O -0.68 -0.20 2.45; O -1.15 1.46 -1.81; In -0.25 1.85 1.83; In -1.97 -0.50 -1.69; O -2.19 1.62 0.84; O 1.64 0.59 -2.62; O -0.63 -1.57 -2.75; In -2.89 -0.16 1.76", "formation_energy_eV": {"r²SCAN": 1.16, "HSE06": 0.87, "DD-PBE0": 1.45, "HISS": 1.56, "HSE06, relaxed": 0.9}}, {"site": "O 96 (In3)", "its_metals_in_the_perfect_film_(and_how_many_O_each_has)": "In at 2.10 Å (6 O), In at 2.11 Å (5 O), In at 2.13 Å (6 O)", "film's_change": {"furthest_move": "O by 1.56 Å", "move_over_0.5_Å": "6 O and 4 In", "bonds_broken": "9 In–O", "bonds_made": "10 In–O"}, "atoms_within_3.5_Å_xyz": "O -0.74 1.52 -0.12; O -0.21 -1.16 -1.54; In -1.90 -0.32 -0.57; In -0.26 1.31 1.82; In 1.91 -1.15 -0.98; O 2.61 0.79 -0.08; O -1.96 -2.31 0.62; O 1.48 -2.73 0.35; O -0.83 -0.32 3.03; O -3.00 0.23 1.09; In -0.17 0.31 -3.19; O 2.01 0.07 -2.78; O 0.34 2.29 -2.62", "formation_energy_eV": {"r²SCAN": 1.22, "HSE06": 1.21, "DD-PBE0": 1.77, "HISS": 2.22, "HSE06, relaxed": 1.26}}], "lowest_at_charge_0,_from_235_starts": [{"site": "O 162 (In4)", "trapped_electrons": {"of_the_highest_filled_level": "In with 4 O has 19% (and gains 0.62 e), In with 4 O has 14% (and gains 0.38 e)", "closest_of_those_metals": "In–In at 2.93 Å, against 3.71 in the perfect film"}, "film's_change": {"furthest_move": "O by 1.76 Å", "move_over_0.5_Å": "12 O and 9 In", "bonds_broken": "15 In–O", "bonds_made": "15 In–O"}, "atoms_within_3.5_Å_xyz": "O 0.19 -0.51 1.33; In 0.08 -1.94 -0.16; O -0.35 -0.78 -2.03; In -1.23 1.15 1.46; In -0.35 1.35 -1.83; O -2.21 0.57 -0.45; In 2.05 0.68 0.88; O 1.73 1.35 -1.19; O 0.77 1.80 2.18; O -1.80 -2.67 -0.61; O 1.79 -2.59 -1.25; In -2.56 -1.17 -1.91; O 3.06 -1.08 1.04", "formation_energy_eV": {"r²SCAN": 2.51}, "notes": ["Here, in r²SCAN, the highest filled level lies over the conduction edge or within 0.3 eV of it, so in a larger cell the band may take its electrons.", "Here or in a minimum beside it the film itself has relaxed for good, for which 0.25 eV, from the search, was added to every method's energy."]}, {"site": "O 72 (In3)", "trapped_electrons": {"of_the_highest_filled_level": "In with 3 O has 18% (and gains 0.66 e), In with 4 O has 11% (and gains 0.40 e)", "closest_of_those_metals": "In–In at 2.80 Å, against 3.38 in the perfect film"}, "film's_change": {"furthest_move": "In by 0.46 Å", "bonds_broken": "1 In–O", "bonds_made": "1 In–O"}, "atoms_within_3.5_Å_xyz": "In 0.70 0.13 -1.39; In -0.93 -1.67 0.01; In 1.21 0.26 1.90; O -0.36 -0.95 2.50; O -2.68 -0.44 1.05; O 1.22 2.11 -1.75; O 1.16 2.29 1.56; O -1.46 2.60 -0.64; O 0.71 -2.99 0.61; O 2.68 -0.59 -1.72; O -0.14 -0.05 -3.28; O 3.01 -0.56 1.44; In -2.98 1.63 0.38; In 0.60 3.43 -0.28", "formation_energy_eV": {"r²SCAN": 2.68, "HSE06": 2.49, "DD-PBE0": 2.49, "HISS": 2.89, "HSE06, relaxed": 2.47}}, {"site": "O 117 (In3)", "trapped_electrons": {"of_the_highest_filled_level": "In with 4 O has 22% (and gains 0.65 e), In with 5 O has 15% (and gains 0.43 e)", "closest_of_those_metals": "In–In at 2.84 Å, against 3.15 in the perfect film"}, "film's_change": {"furthest_move": "O by 0.87 Å", "move_over_0.5_Å": "2 O and 1 In", "bonds_broken": "1 In–O", "bonds_made": "2 In–O"}, "atoms_within_3.5_Å_xyz": "In 0.90 -0.93 1.42; In -1.61 0.39 1.24; In -0.86 0.38 -2.22; O 0.91 -0.50 -2.26; O -0.57 2.37 0.83; O -2.39 0.78 -0.92; O -1.66 -1.87 -1.57; O 2.74 -1.26 0.35; In 0.93 2.93 -0.46; O 1.97 1.03 2.24; O 0.17 -3.01 1.00; O 2.55 1.71 -0.86; O 0.18 2.29 -2.42; O -2.96 -1.31 0.90", "formation_energy_eV": {"r²SCAN": 2.79, "HSE06": 2.51, "DD-PBE0": 2.52, "HISS": 2.88, "HSE06, relaxed": 2.52}}], "level_(+2/0)_from_the_conduction_edge_eV": {"r²SCAN": 0.73, "HSE06": 0.73, "DD-PBE0": 0.45, "HISS": 0.62, "HSE06, relaxed": 0.7}, "methods_agree_on_its_sign": true, "notes": ["The defect was undone at 70 minima of charge +2, and gains of up to 0.38 eV were added back at 82 of all 450.", "In the search's r²SCAN a refused minimum lay 0.23 eV (25% of the long-range barrier) under the lowest site, in a film that had relaxed for good, with the gain that was then known added back. It wasn't kept, as its own or a neighbouring minimum's test found a still lower film, though it may not have taken all that gain.", "In the search's r²SCAN a refused minimum lay 0.22 eV (24% of the long-range barrier) under the lowest site, in a film that had relaxed for good, with the gain that was then known added back. It wasn't kept, as its own or a neighbouring minimum's test found a still lower film, though it may not have taken all that gain.", "After those tests another refused minimum of that sort lay 0.29 eV (32% of the long-range barrier) under the lowest that is kept, in the search's r²SCAN. It didn't have the full tests, which most such minima fail."], "run_times": ["rough r²SCAN relaxations of a search, in our DFT code, 95 runs (179 atoms): 179 to 1,015 s each on 8 vCPUs (AMD EPYC, Intel Xeon).", "relaxations with a learned potential, and not DFT, 2 runs (179 atoms): 80 to 102 s each on one shared H100.", "anneals by molecular dynamics, and relaxations with a learned potential, and not DFT, 2 runs (179 atoms): 282 to 288 s each on one shared H100.", "r²SCAN single points at the search's sites, with the search for lower states, in our DFT code, 7 runs (179 atoms): 39 to 100 s each on one H200.", "rough r²SCAN relaxations of a search, in our DFT code, 29 runs (179 to 180 atoms): 16 to 59 s each on one H200.", "rough r²SCAN relaxations of a search, in our DFT code, 2 runs (179 atoms): 26 to 27 s each on one H100.", "r²SCAN relaxation and single point, in our DFT code, 10 runs (179 to 180 atoms): 13 to 19 s each on one H200.", "single points in HSE06, DD-PBE0, HISS, with the search for lower states, in our DFT code, 20 runs (179 to 180 atoms): 37 to 62 s each on one H200.", "HSE06 relaxation and single point, in our DFT code, 10 runs (179 to 180 atoms): 20 to 30 s each on one H200.", "single points in r²SCAN, HSE06, DD-PBE0, HISS, with the search for lower states, in our DFT code (180 atoms): 139 s on one H200.", "single points in HSE06, with the search for lower states, in our DFT code (180 atoms): 42 s on one H200.", "the whole cell's rough r²SCAN force constants, by finite differences, in our DFT code, 17 runs (179 atoms): 138 to 193 s each on one H200.", "r²SCAN saddle search and single point, in our DFT code, 10 runs (179 atoms): 13 to 25 s each on one H200.", "HSE06 saddle search and single point, in our DFT code, 10 runs (179 atoms): 29 to 50 s each on one H200.", "HSE06 saddle search and single point, in our DFT code, 8 runs (179 atoms): 33 to 53 s each on one H100.", "r²SCAN saddle search and single point, in our DFT code (179 atoms): 16 s on one H100.", "single points in HSE06, DD-PBE0, HISS, with the search for lower states, in our DFT code, 8 runs (179 atoms): 39 to 51 s each on one H100.", "the molecule O₂ in each method, in our DFT code (2 atoms): 53 s on one H200.", "r²SCAN saddle search and single point, in our DFT code, 7 runs (179 atoms): 251 to 373 s each on 8 vCPUs (AMD EPYC, Intel Xeon).", "the whole cell's rough r²SCAN force constants, by finite differences, in our DFT code, 7 runs (179 atoms): 142 to 183 s each on one H100."]}